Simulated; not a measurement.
{"formula": "Ba2MgRh2", "space_group": "Immm", "property": "optical response and colour of a metal", "method": {"name": "r²SCAN", "program": "dft", "known_error": "In our tests on 21 metals, its reflectance near 633 nm missed the measured one by 4 percentage points in the median, but by 19 to 28 in copper, TiN and AuAl₂, and in an earlier test by 38 in VN."}, "notes": ["The spectrum is that of independent particles, without local fields or spin–orbit coupling. The free electrons' damping isn't calculated, but taken as 0.1 eV. The transitions between bands are smeared by 0.1 eV, and their lifetimes, which would smooth peaks and dips, are left out.", "A reflectance is a flat surface's at normal incidence, and the colour is that of its mirror reflection in daylight. They and ε are means over polarisations. The film is free-standing and has that mean ε, and the sunlight is AM1.5G. The sphere is far smaller than the wavelength, and a value for a range is a mean over photon energy. The dip is the lowest clear local minimum from 390 to 750 nm, and its place is only rough.", "The lowest plasmon is taken as the first energy at which ε₁ rises through zero with an ε₂ under 2, or under 5 if that zero is sharp. The strongest peak of energy loss can lie far higher."], "values": {"unscreened_plasma_energy_of_free_electrons_eV": 3.58, "least_unscreened_plasma_energy_over_polarisations_eV": 3.27, "polarisation_of_plasmon_and_onset": "along a", "lowest_plasmon_eV": 6.75, "interband_onset_eV": null, "reflectance_percent": {"450 nm": 48, "550 nm": 45, "633 nm": 51, "650 nm": 52}, "permittivity_at_633_nm": {"ε1": 0.18, "ε2": 17}, "dip_in_reflectance": {"wavelength_nm": 520, "reflectance_percent": 45}, "interband_ε2": {"0.5 eV": 17, "0.75 eV": 19, "1 eV": 18, "1.25 eV": 16, "1.5 eV": 20, "2 eV": 16, "3 eV": 14, "5 eV": 4.2}, "colour_CIELAB": {"L*": 74, "a*": 5, "b*": -2, "C*": 5}, "sunlight_absorbed_by_an_opaque_piece_percent": 49, "daylight_through_a_10_nm_film_percent": 31, "width_of_hyperbolic_range_eV": 0.0, "absorption_of_a_small_sphere_in_water_um2_per_um3": {"400 to 700 nm": 16, "700 to 1350 nm": 5.6}, "mean_interband_ε2_from_800_to_2500_nm": 18}, "structure": {"cell": {"a": 4.272, "b": 6.22, "c": 9.748}, "sites": [["Ba", "4i", 0, 0, 0.3077], ["Mg", "2b", 0, 0.5, 0.5], ["Rh", "4g", 0, 0.255, 0]], "relaxed_in": "r²SCAN", "starting_structure": "a calculated one from the Alexandria database"}, "ground_state": {"method": "r²SCAN", "program": "dft", "energy_above_hull_meV_per_atom": 65, "magnetic_order": "none"}, "notes_on_the_results": {"notes": ["The free electrons' plasma energy is 3.58 eV (3.8 along a, 3.7 along b and 3.3 along c). The plasmon is given for light polarised along a, where the crystal conducts best. That polarisation's ε₁ first rises through zero at 0.83 eV, but with an ε₂ of 15 that is too damped to count as a plasmon. The lowest zero that is sharp, or has little loss, is the plasmon at 6.75 eV. By axis, the lowest plasmons are: 6.75 eV (a zero at 0.83 eV is too damped) along a, 7.67 eV (a zero at 0.72 eV is too damped) along b and none under 8 eV (a zero at 0.74 eV is too damped) along c.", "Up to 8 eV, the mean ε₂ of the transitions between bands has local peaks of 19 at 0.8 eV, 20 at 1.6 eV and 16 at 2.8 eV. For light polarised along a, the ε₂ of the transitions between bands is already over 1 at 0.3 eV, the lowest energy that is looked at, so no onset is given. A clear window, in which it stays under 1 just above the plasmon, is looked for only where the plasmon lies under 5 eV.", "At 633 nm, by axis, ε is −3.4 + 19i along a, −0.30 + 12i along b and 4.2 + 18i along c. Depending on the polarisation, it reflects 57% along a, 46% along b and 49% along c, a contrast of 11 points.", "The absorption of a small sphere of it in water has no strong, clear peak between 0.5 and 5 eV, but rises to 122 μm² per μm³ by 5 eV. The sphere's plasmon needs ε₁ near −3.5 and a small ε₂.", "From 0.72 eV to 2.19 eV, ε₁ is negative for one polarisation and positive for another, and that is the widest of several such stretches. But to count as hyperbolic it has to be larger in size than ε₂ in both, and no such range is 0.05 eV wide. Within that stretch it comes nearest at 1.48 eV, where ε is 15 + 26i along a, −5.6 + 18i along b and 14 + 16i along c."]}, "run_times": {"this_property": ["r²SCAN single point with independent-particle optics (5 atoms, 540 k-points, 270-point k-mesh for the optics, 91 bands, k·p interpolation between the k-points): 51 s on 4 vCPUs (AMD EPYC)."]}}